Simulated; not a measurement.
{"formula": "VMoIr6", "space_group": "P-6m2", "property": "relaxed structure and formation energy", "method": {"name": "r²SCAN", "program": "dft", "known_error": "On alloys and other crystals with few anions or none in our tests, it missed measured formation enthalpies by 0.05 eV per atom and volumes by 1.5% on average. Its competing phases and elements may have used any of our builds. Put on one zero, their energies agreed within 0.13 meV per atom in nine of ten, but about one magnetic run in fifty ended in another state."}, "notes": ["A learned potential took the relaxation's first steps, and DFT finished it. No distortion of lower symmetry was looked for, except any that an order of spins or orbitals brings, so the crystal may be unstable against one.", "The values with spin–orbit coupling rest on a further run, with no atom moved. All the others leave it out.", "The hull is built from a list of measured and predicted phases of these elements, in the same method. Most of those were relaxed by a learned potential and then loosely by DFT, which in a few left the potential's cell as it was.", "In our tests the cohesive energies of 22 transition metals missed by 0.4 eV per atom on average, and a compound carries its elements' errors in proportion.", "The states at the Fermi level are averaged over about 0.1 eV.", "A label such as Ir1 counts that element's sites, in the structure's order.", "The formation energy is relative to bcc V, bcc Mo and fcc Ir.", "Our list of phases has no other structure of this formula, so none was compared."], "structure": {"cell": {"a": 5.464, "c": 4.359}, "sites": [["V", "1a", 0, 0, 0], ["Mo", "1d", "1/3", "2/3", 0.5], ["Ir", "3j", 0.5002, 0.4998, 0], ["Ir", "3k", 0.834, 0.166, 0.5]], "relaxed_in": "r²SCAN", "before_relaxation": {"source": "a calculated one from the Open Quantum Materials Database", "space_group": "P-6m2", "cell": {"a": 5.497, "c": 4.381}, "sites": [["V", "1a", 0, 0, 0], ["Mo", "1d", "1/3", "2/3", 0.5], ["Ir", "3j", 0.5003, 0.4997, 0], ["Ir", "3k", 0.8343, 0.1657, 0.5]]}}, "values": {"formation_energy_eV_per_atom": -0.46, "energy_above_hull_meV_per_atom": 0, "cohesive_energy_eV_per_atom": 7.09, "band_gap_eV": 0.0, "states_at_fermi_level_per_eV_per_atom": 0.5, "unenhanced_sommerfeld_coefficient_mJ_per_K2_per_mol_of_atoms": 1.17, "density_g_per_cm3": 19.15, "volume_Å3_per_atom": 14.09, "magnetic_order": "none", "formation_energy_with_spin_orbit_eV_per_atom": -0.454, "band_gap_with_spin_orbit_eV": 0.0, "states_at_fermi_level_with_spin_orbit_per_eV_per_atom": 0.5, "dimensions_of_bonding": 3, "is_polar": false, "nearest_neighbours_Å": {"Mo–Ir": 2.69, "V–Ir": 2.69}, "neighbours": {"V": "12 Ir (6 at 2.69 and 6 at 2.73 Å) [anticuboctahedron]", "Mo": "12 Ir (6 at 2.69 and 6 at 2.73 Å) [anticuboctahedron]", "Ir1": "2 Mo at 2.69 Å, 8 Ir (4 at 2.69, 2 at 2.73 and 2 at 2.74 Å) and 2 V at 2.73 Å [anticuboctahedron]", "Ir2": "2 V at 2.69 Å, 8 Ir (4 at 2.69, 2 at 2.72 and 2 at 2.74 Å) and 2 Mo at 2.73 Å [anticuboctahedron]"}, "shortest_distances_of_other_pairs_Å": {"V–Mo": 3.83}, "lowest_mixture_of_other_formulas": [{"formula": "MoIr3", "space_group": "P6_3/mmc", "share_of_atoms": 0.5, "formation_energy_eV_per_atom": -0.36, "structure_is_from": "the Materials Project"}, {"formula": "VIr3", "space_group": "P6_3/mmc", "share_of_atoms": 0.5, "formation_energy_eV_per_atom": -0.554, "structure_is_from": "the Materials Project"}], "energy_above_that_mixture_meV_per_atom": -3}, "notes_on_the_results": {"notes": ["The VIr₃ in the mixture lies 19 meV per atom below a measured form, which is in space group Pm-3m (COD 1538096).", "No lower state came from starting with parallel or opposed spins."]}, "run_times": {"relaxation_and_ground_state": ["The learned potential PET-OMat, first guess at the structure, which DFT may not use (8 atoms): 10 s on 4 vCPUs (AMD EPYC).", "r²SCAN single point, 8 runs: from 8 s (8 atoms, 384 k-points, light settings) to 46 s (16 atoms, 196 k-points, spin-polarised, light settings) on 4 vCPUs (AMD EPYC), summing to 2.3 min.", "r²SCAN single point, 2 runs (16 atoms, 192 k-points, spin-polarised, light settings): 20 to 27 s each on 16 vCPUs (AMD EPYC).", "r²SCAN relaxation (8 atoms, 441 k-points, 4 steps): 16 s on 4 vCPUs (AMD EPYC).", "r²SCAN relaxation (8 atoms, 972 k-points, 4 steps): 10 s on 16 vCPUs (AMD EPYC).", "r²SCAN single point with band energies (8 atoms, 441 k-points, bands at 166 k-points): 24 s on 4 vCPUs (AMD EPYC).", "r²SCAN single point with density of states (8 atoms, 189 k-points, 1,512-point k-mesh for the density of states): 16 s on 4 vCPUs (AMD EPYC).", "r²SCAN+SOC single point with density of states (8 atoms, 189 k-points, 1,512-point k-mesh for the density of states): 20 s on 16 vCPUs (AMD EPYC).", "Together these used 34 vCPU-minutes."]}}